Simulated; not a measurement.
{"material": "amorphous Zr₆₅La₃₅ oxide", "family": "amorphous high-κ oxides", "design": {"base": "Zr", "second": "La", "second_percent": 35, "third": null, "third_percent": 0, "fourth": null, "fourth_percent": 0, "nitrogen": 0}, "nominal_atomic_percent": {"La": 12.39, "O": 64.6, "Zr": 23.01}, "method": "One cell of this glass, which learned potentials quenched from the melt and DFT then relaxed. One cell's values scatter about the glass's. Springs kept the hot anions from pairing. So fast a quench leaves more disorder than a real glass has, and the composition may really crystallise or unmix. VASP then calculated the cells in r²SCAN+rVV10 at one k-point, without spin. A cell counts as relaxed if no force is over 0.15 eV/Å. A learned potential proposes how the ions follow a strain or a field, and directions in which it slides are pinned. That can leave one cell's modulus a fifth too high. The moduli are Voigt's averages, an upper bound. Neighbours are counted within 1.32 times the cation's usual distance to its three nearest anions, and their means are over the cations. The mean bond length averages each kind of bond's median. The formation energy is from the elements' crystals and molecules, whose runs had their own cutoff and k-meshes, with no correction. The electrons' responses are plain r²SCAN's. The spectrum is of independent electrons on a finer mesh, with the empty bands raised by HSE06's shift. Tauc's line is fitted where α is 30,000 to 200,000 per cm, and no gap is given where it ends well below the cells' lowest transitions. The index is at 633 nm, from ε∞ in a finite field, with that spectrum's dispersion.", "check_against_measurements": {"summary": "Against measurements on dense films and bulk glasses of oxides and oxynitrides, this method's mean error, and its root-mean-square error in a change, were: density 1% low and 5% (45 cases); Young's modulus 18% low and 21% (29 cases); index 1% high and 3% (34 cases); dielectric constant κ 3% low and 37% (76 cases); Tauc gap 13% low and 23% (31 cases, and 1 with no value). Over amorphous materials of all sorts, they were 1% high and 2% for 50 bond lengths, and 1% high and 13% for 53 coordination numbers. No formation energy or thermal conductivity was compared.", "properties": {"density": {"bar": "met", "least_change_taken_as_resolved": "12%"}, "Young's modulus": {"bar": "missed, with an error in a change of 21% (23% among films), against a bar of 11% and 64% for predicting no change", "least_change_taken_as_resolved": "26%"}, "refractive index": {"bar": "missed, with an error in a change of 4.1% among films, against a bar of 3.5% and 19% for predicting no change", "least_change_taken_as_resolved": "7%"}, "dielectric constant κ": {"bar": "missed, with an error in a change of 37% (45% among films), against a bar of 15% and 90% for predicting no change", "least_change_taken_as_resolved": "57%"}, "Tauc gap": {"bar": "missed, with an error in a change of 23%, against a bar of 9% and 39% for predicting no change", "least_change_taken_as_resolved": "26%"}, "mean bond length": {"bar": "missed, with an error in a change of 2.7% among films, against a bar of 2% and 22% for predicting no change", "least_change_taken_as_resolved": "4%"}, "mean coordination number": {"bar": "missed, with an error in a change of 13% (15% among films), against a bar of 10% and 69% for predicting no change", "least_change_taken_as_resolved": "17%"}}}, "known_limit": "In the comparison with measurements, five of nine films with much La or Zr had a calculated κ of 1.6 to 1.8 times the measured one, though two of LaLuO₃ had a third too little. So a rise in κ that comes from adding either may not be real.", "atoms_in_the_cell": {"La": 12, "O": 64, "Zr": 23}, "density_g_per_cm3": 5.85, "youngs_modulus_gpa": 137.49, "mean_coordination": 6.686, "mean_bond_length_angstrom": 2.262, "formation_energy_ev_per_atom": -3.731, "bulk_modulus_gpa": 123.326, "shear_modulus_gpa": 52.31, "failures": [], "structure_from_the_learned_potential": {"cubic_cell_side_angstrom": 11.11, "positions_angstrom": {"La": [[5.909, 1.158, 9.431], [3.755, 10.779, 6.243], [2.789, 7.146, 6.942], [6.464, 8.761, 4.722], [0.683, 9.952, 8.562], [0.481, 10.546, 1.46], [10.609, 3.67, 1.375], [2.682, 2.0, 10.733], [0.296, 2.191, 6.437], [2.516, 2.546, 3.721], [9.685, 6.935, 7.205], [6.267, 2.092, 5.053]], "O": [[5.611, 6.657, 8.388], [3.945, 4.032, 2.274], [7.721, 0.549, 10.961], [10.326, 8.057, 9.339], [4.157, 3.802, 5.165], [7.584, 1.265, 3.282], [2.916, 8.614, 8.594], [0.472, 7.244, 5.711], [0.458, 1.586, 3.91], [4.464, 3.189, 9.448], [4.898, 8.745, 6.575], [4.93, 10.346, 8.73], [7.801, 9.722, 8.769], [7.41, 7.011, 2.723], [9.184, 8.428, 4.556], [9.989, 9.306, 7.01], [10.319, 3.918, 7.76], [1.89, 3.041, 8.336], [1.618, 6.956, 1.487], [1.037, 4.255, 5.428], [2.507, 1.77, 6.066], [10.321, 8.169, 0.842], [0.994, 9.025, 3.351], [4.922, 1.576, 7.133], [4.386, 1.005, 3.973], [7.806, 8.997, 1.087], [8.334, 5.481, 5.586], [10.368, 0.764, 8.147], [3.953, 9.406, 3.952], [6.143, 10.229, 2.548], [8.351, 3.213, 9.835], [6.975, 10.761, 5.923], [1.699, 4.186, 11.099], [9.573, 3.53, 3.627], [11.043, 2.459, 10.378], [2.428, 0.135, 9.561], [10.208, 10.607, 10.568], [7.397, 7.777, 6.858], [10.112, 6.237, 3.183], [8.728, 2.142, 5.935], [6.13, 5.474, 11.023], [3.361, 6.137, 10.58], [1.053, 6.214, 8.798], [1.472, 9.019, 10.689], [10.339, 5.362, 10.596], [5.514, 6.522, 5.141], [3.732, 5.131, 7.638], [2.398, 0.968, 1.799], [8.472, 4.724, 1.386], [4.578, 0.375, 0.25], [10.021, 0.052, 5.31], [6.445, 3.795, 6.987], [6.492, 4.221, 3.734], [4.515, 6.776, 2.128], [3.285, 9.382, 1.339], [2.745, 6.415, 4.146], [1.318, 4.474, 2.641], [7.886, 7.185, 10.516], [1.55, 9.856, 6.272], [9.506, 10.208, 2.664], [7.948, 1.352, 8.282], [8.09, 5.37, 8.34], [9.775, 1.415, 1.643], [5.362, 8.466, 10.527]], "Zr": [[8.332, 3.363, 7.652], [3.544, 9.638, 10.275], [4.748, 5.201, 3.803], [6.6, 5.84, 6.7], [11.016, 9.33, 5.137], [0.763, 5.708, 4.226], [2.835, 8.137, 2.901], [6.242, 7.357, 0.816], [0.572, 4.303, 9.226], [8.857, 9.001, 10.383], [4.671, 5.239, 9.519], [6.031, 8.667, 8.284], [8.313, 5.078, 3.506], [0.597, 7.231, 10.704], [9.212, 8.059, 2.575], [3.638, 3.125, 7.158], [8.688, 10.996, 6.921], [4.279, 10.951, 2.284], [8.237, 5.158, 10.527], [2.782, 5.328, 1.269], [7.848, 11.068, 1.755], [9.578, 1.49, 3.791], [9.44, 1.319, 9.955]]}}, "structure_relaxed_by_dft": {"cubic_cell_side_angstrom": 11.077, "positions_angstrom": {"La": [[5.893, 1.174, 9.389], [3.755, 10.738, 6.246], [2.835, 7.164, 6.865], [6.444, 8.729, 4.685], [0.7, 9.917, 8.577], [0.459, 10.641, 1.502], [10.554, 3.566, 1.388], [2.71, 2.015, 10.699], [0.271, 2.206, 6.519], [2.441, 2.497, 3.679], [9.664, 6.895, 7.261], [6.218, 2.082, 5.037]], "O": [[5.588, 6.641, 8.352], [3.899, 3.98, 2.277], [7.702, 0.176, 10.757], [10.261, 8.061, 9.354], [4.099, 3.777, 5.146], [7.563, 1.361, 3.219], [2.993, 8.571, 8.569], [0.453, 7.178, 5.693], [0.287, 1.507, 3.208], [4.453, 3.206, 9.434], [4.91, 8.723, 6.537], [4.957, 10.331, 8.68], [7.838, 9.634, 8.63], [7.386, 6.999, 2.754], [9.158, 8.51, 4.529], [9.997, 9.264, 6.99], [10.272, 3.952, 7.764], [1.86, 3.039, 8.291], [1.57, 6.928, 1.536], [1.03, 4.159, 5.368], [2.436, 1.721, 6.012], [10.302, 8.243, 0.883], [0.961, 9.045, 3.326], [4.874, 1.585, 7.115], [4.36, 1.026, 3.97], [7.787, 8.992, 1.163], [8.333, 5.428, 5.603], [10.355, 0.763, 8.165], [3.907, 9.392, 3.965], [6.141, 10.213, 2.625], [8.275, 3.181, 9.851], [7.026, 10.75, 5.861], [1.747, 4.194, 11.042], [9.538, 3.475, 3.652], [0.004, 2.454, 10.353], [2.471, 0.135, 9.534], [10.271, 10.551, 10.517], [7.389, 7.718, 6.806], [10.062, 6.244, 3.192], [8.731, 2.095, 5.928], [6.102, 5.482, 11.002], [3.358, 6.189, 10.589], [1.014, 6.23, 8.794], [1.532, 8.959, 10.648], [10.302, 5.333, 10.606], [5.434, 6.488, 5.164], [3.697, 5.121, 7.616], [2.484, 0.96, 1.759], [8.422, 4.679, 1.424], [4.678, 0.389, 0.278], [10.207, 0.124, 5.352], [6.438, 3.748, 6.967], [6.461, 4.21, 3.756], [4.491, 6.741, 2.155], [3.327, 9.327, 1.335], [2.708, 6.393, 4.139], [1.299, 4.444, 2.625], [7.903, 7.189, 10.58], [1.625, 9.693, 6.288], [9.427, 10.369, 2.688], [7.933, 1.337, 8.274], [8.031, 5.348, 8.366], [9.425, 1.457, 1.189], [5.401, 8.458, 10.484]], "Zr": [[8.298, 3.34, 7.671], [3.573, 9.592, 10.244], [4.718, 5.176, 3.786], [6.586, 5.808, 6.677], [11.042, 9.26, 5.168], [0.738, 5.659, 4.206], [2.803, 8.124, 2.894], [6.231, 7.354, 0.847], [0.575, 4.319, 9.236], [8.789, 9.081, 10.389], [4.633, 5.255, 9.502], [6.036, 8.643, 8.245], [8.298, 5.046, 3.508], [0.555, 7.239, 10.711], [9.188, 8.078, 2.585], [3.589, 3.127, 7.109], [8.702, 10.95, 6.939], [4.284, 10.917, 2.281], [8.192, 5.149, 10.539], [2.768, 5.328, 1.284], [7.779, 0.007, 1.697], [9.48, 1.418, 3.861], [9.406, 1.317, 10.053]]}}, "run_times": ["melt and quench on the learned potential PET-MAD-S 1.6 (with VASP's single points, to correct its pressure), 6 runs (96 to 99 atoms): 5,118 to 7,387 s each on 4 vCPUs (AMD EPYC).", "r²SCAN+rVV10 relaxation in VASP, 6 runs (96 to 99 atoms): 428 to 1,332 s each on 16 vCPUs (AMD EPYC).", "r²SCAN response to a field in VASP, 4 runs (96 to 99 atoms): 2,506 to 4,077 s each on 16 vCPUs (AMD EPYC).", "r²SCAN+rVV10 force constants in VASP, 4 runs (96 to 99 atoms): 618 to 1,264 s each on 16 vCPUs (AMD EPYC).", "r²SCAN+rVV10 elastic constants in VASP, 6 runs (96 to 99 atoms): 937 to 2,206 s each on 16 vCPUs (AMD EPYC, Intel Xeon).", "HSE06 levels in VASP, 4 runs (96 to 99 atoms): 256 to 581 s each on 16 vCPUs (AMD EPYC, Intel Xeon).", "r²SCAN optical spectrum in VASP, 4 runs (96 to 99 atoms): 1,181 to 2,890 s each on 16 vCPUs (AMD EPYC)."]}